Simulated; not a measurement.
{"title": "H₂O breaking the Si–Si back bond of (*Si)₃Si(OH), with a second H₂O as the proton's relay, on Si(111), with one OH on each top Si atom", "sort": "cleavage of a back bond", "process": "chemical etching, by neutral molecules or atoms in a vacuum, with no ions, light or solvent", "equation": "(*Si)₃Si(OH) + H₂O(g) + H₂O(g) → (*Si)₂Si(OH)₂ + *SiH + H₂O(g)", "notation": "A star marks an atom that is bound to the rest of the solid, a dot a dangling bond, and (g) one molecule or atom in the gas.", "surface": "Si(111), with one OH on each top Si atom.", "molecules": ["H₂O, water"], "series": [{"series": "A molecule breaks one of a surface atom's bonds (the proton's relay: H₂O; the surface: Si(111), with one OH on each top Si atom; the site: 1; the bond: to *Si (a back bond); the atom's end groups: (OH); the atom's bonds to the solid: 3)", "what_changes": "the etchant", "here": "H₂O"}, {"series": "A molecule breaks one of a surface atom's bonds (the etchant: H₂O; the surface: Si(111), with one OH on each top Si atom; the site: 1; the bond: to *Si (a back bond); the atom's end groups: (OH); the atom's bonds to the solid: 3)", "what_changes": "the proton's relay", "here": "H₂O"}, {"series": "A molecule breaks one of a surface atom's bonds (the etchant: H₂O; the proton's relay: H₂O; the atom's end groups: (OH); the atom's bonds to the solid: 3; the kind of bond: one to the solid)", "what_changes": "the surface and its site, and where an atom has unlike bonds the one that breaks", "here": "Si(111), with one OH on each top Si atom; site 1; (*Si)₃Si(OH); bond to *Si (a back bond)"}], "method": {"slab": "The slab was cut from the bulk crystal, with 3 bilayers and an H-capped back. The lowest bilayer and its H are held. The best arrangements from annealing with the learned potential PET-MAD-S were at most 0.01 eV lower in DFT. For this record DFT relaxed all but the 27 held atoms of the slab's 81 (Si₅₄H₁₈O₉), in a periodic cell of 11.53 by 11.53 Å at 120° (1.15 nm²) that is 27.5 Å high. The cell's sides and the held atoms' places were set beforehand, with our DFT code, another plane-wave PAW code.", "dft": "Plane-wave PAW DFT in VASP 6.6.1, with a cutoff of 500 eV, a 2×2 mesh of k-points shifted from Γ by 0.5 and 0.5 of a step, Gaussian smearing of 0.01 eV and a dipole correction. Each gas is one molecule in a box, at the same cutoff. The PAW datasets are VASP's H_GW, O_GW_new and Si, whose projectors are applied in real space on slabs. Structures were converged on r²SCAN+rVV10's own forces, to 0.03 eV/Å unless a doubt says otherwise, by our optimiser, in which a learned potential only chooses the next point. Each energy is then a single point from a fresh start, with its total moment held at a whole number. Where a closed shell on a slab had orbitals that polarise easily, or a narrow gap, a start with opposed moments was tried too, and a triplet if that won, if the gap was narrow or, in r²SCAN+rVV10, if one atom had filled and empty levels close together. A molecule with a small gap was tried at other total moments. Other methods began from r²SCAN+rVV10's moments, and on a slab kept an open shell's total. The lowest state is given, and that search can miss a lower one. The values in HSE06-D3(BJ), rev-vdW-DF2 and RPBE are such single points on r²SCAN+rVV10's structures, and not those methods' own minima or saddles. RPBE has no dispersion term, so can put a state that dispersion binds, as it does a large adsorbed molecule, far too high. Short launches in RPBE start each run, seed its spins, and print the charges of r²SCAN+rVV10's orbitals, which they then hold still. Their energies and forces, of which VASP can warn, aren't used. HSE06's exact exchange is on VASP's coarser grid (PRECFOCK = Fast), which by an estimate puts about 1% of such cases off by 0.02 to 0.05 eV, or over 10% of a small value.", "search": "Paths were searched with the potential PET-MAD (PET-MAD-S 1.6, learned from r²SCAN without spin), with D3(BJ) added. From 3 choices of reacting atoms it relaxed 179 poses with the bonds half made, tried to climb from 26 of them to saddles, and drove the bonds from 16 other starts, and found 13 paths, repeats included. 6 of the lowest paths were then tried in DFT. The record gives one that runs downhill from the gas if there is one, and otherwise the lowest, preferring those without side reactions. Each saddle has a negative curvature in DFT, and was followed down on both sides. A lower path, or another reaction altogether, may exist. Any barrier between the gas and the path's start wasn't searched for in DFT. Beside those counts, a second search from 40 new starts, with another learned potential, offered DFT no further path. The lowest product was also sought by a second search, from new starts. Adsorbed forms were then sought again, by 234 relaxations on PET-MAD, this time also keeping those in which a proton passes to a base. DFT relaxed none of the new forms.", "clusters": "A value “on a cluster” is the slab's in HSE06-D3(BJ), plus the named method's less HSE06-D3(BJ)'s on H20O3Si7, which is cut from each structure around the reacting atoms, with H on its 15 cut bonds. A gas is its own cluster. Those runs are PySCF's, all-electron and scalar-relativistic (X2C), with density fitting and no counterpoise correction. The functionals are in x2c-TZVPPall with added diffuse functions, and the VV10 and rVV10 terms are evaluated on densities that were converged without them. CCSD(T) is on restricted Hartree–Fock orbitals in x2c-TZVPPall, with a frozen core, and without the empty natural orbitals that MP2 and HSE06 hardly fill. MP2 adds those orbitals and the step to x2c-QZVPPall with diffuse functions, without extrapolating. Whatever the cluster leaves out, such as most of a molecule's binding by dispersion, stays the hybrid's. As a test of the cut, the change from r²SCAN+rVV10 to HSE06-D3(BJ) in the reaction energy differs by 0.08 eV between cluster and slab, or 21% of that value. In six steps of deposition, ωB97M-V's values on a cluster lay a mean 0.07 eV (6%) from its values on the whole slab in our DFT code, mostly binding more, and 0.19 eV (25%) for one adsorption.", "zero_point_terms": "They are harmonic, from the vibrations of 15 atoms at and around the reacting bonds, with all the others held. DFT's are from central differences of 0.03 Å, which soften the turning of an X–H, so that a free H₂'s or HF's reads up to about 200i cm⁻¹. "}, "known_errors": ["Where 17 saddles from the same search were set against experiments, mostly for small molecules on silicon and metals, r²SCAN+rVV10's energy from the gas was off by 0.38 eV on average (70% of their mean size), and too low in 16. Against seven measured activation energies of eliminations from silanes, halodisilanes and germanes in the gas, r²SCAN+rVV10 with zero-point terms was off by 0.18 eV on average (8%), and missed our mark on the changes between like reactions (0.28 eV off, or about 100% of their mean size). On those molecules ωB97M-V (7%) and CCSD(T) (5%) met our marks. The highest step of one atom's removal didn't predict the measured activation energies of eight whole etches of Si and SiO₂, and missed our mark. Three of those, all by halogens or their atoms, had a stage for which no path to a stable product was found, and the other five were off by 0.8 eV on average (about 80%). These checks, and any counts of repeated searches, are from calculations in our DFT code, another code. The quickest 26 of 28 steps that were searched afresh in both codes had the same sort of outcome, though in one a search found only a part of the path. Their r²SCAN+rVV10 barriers and other energies differed by a mean 0.018 eV (under 2%), and by at most 0.05 eV but for two reaction energies (0.13 and 0.28 eV), whose searches probably found different products. The other 2 weren't compared.", "In a random 44 steps with a whole barrier, a harder search from another seed moved that by a mean 0.04 eV (3%), and lowered no highest saddle by over 0.05 eV, but in two it found only a barrier 0.3 or 0.5 eV (5 or 48%) higher. Of eight with a partial or stray path, it lowered one by 1.05 eV (75% of those barriers' mean). Of 11 with no barrier, it gave a saddle in one. ", "Energies are electronic ones, extrapolated to no smearing, with no zero-point, thermal or entropy terms and no spin–orbit coupling. They hold for this slab and coverage, and the slab's size wasn't varied for this case.", "A lower adsorbed form may still lie nearby. "], "doubts": ["The full, ordered layer is an idealised ending.", "Some of these results are doubtful; see the notes after them."], "reacting_bonds": {"mechanism_searched": "The reacting Si atom gains OH, and the Si atom from which it parts gains H. The proton goes by way of a second H₂O, which takes it and gives up one of its own.", "site_and_mechanism": "by a relay", "bonds_to_form": ["Si46–O82", "O85–H83", "Si43–H86"], "bonds_to_break": ["O82–H83", "O85–H86", "Si46–Si43"]}, "outcome": "One saddle was found on the path.", "values": [{"quantity": "barrier, for a later part of the step", "definition": "The energy of the saddle less that of the adsorbed complex. The path itself starts 1.12 eV above the latter, and no barrier between those two was calculated.", "eV": {"r²SCAN+rVV10": 2.41, "CCSD(T) on a cluster": 2.87, "HSE06-D3(BJ)": 2.67, "rev-vdW-DF2": 2.37, "RPBE": 2.84, "ωB97M-V on a cluster": 2.71}, "agreement": "The slab's 3 methods with dispersion span 0.30 eV, or 12% of r²SCAN+rVV10's value.", "zero_point_term_to_add_eV": {"r²SCAN+rVV10": -0.19}}, {"quantity": "saddle's energy from the gas, for a later part of the step", "definition": "The energy of the saddle less that of the reactants apart. It's negative where the saddle lies below the gas's level.", "eV": {"r²SCAN+rVV10": 0.66, "CCSD(T) on a cluster": 1.28, "HSE06-D3(BJ)": 1.02, "rev-vdW-DF2": 0.68, "RPBE": 2.06, "ωB97M-V on a cluster": 1.1}, "agreement": "The slab's 3 methods with dispersion agree on the sign, and span 0.36 eV, or 55% of r²SCAN+rVV10's value. RPBE, without dispersion, has the same sign as r²SCAN+rVV10.", "zero_point_term_to_add_eV": {"r²SCAN+rVV10": 0.06}}, {"quantity": "reverse barrier, for a part of the step", "definition": "The energy of the saddle less that of the path's end.", "eV": {"r²SCAN+rVV10": 1.83, "CCSD(T) on a cluster": 2.21, "HSE06-D3(BJ)": 1.93, "rev-vdW-DF2": 1.73, "RPBE": 1.93, "ωB97M-V on a cluster": 2.16}, "agreement": "The slab's 3 methods with dispersion span 0.20 eV, or 11% of r²SCAN+rVV10's value.", "zero_point_term_to_add_eV": {"r²SCAN+rVV10": -0.08}}, {"quantity": "adsorption energy", "definition": "The energy of the adsorbed complex less that of the reactants apart. It's negative where the gas binds, before it reacts. Only places near the reacting sites were searched.", "eV": {"r²SCAN+rVV10": -1.76, "CCSD(T) on a cluster": -1.59, "HSE06-D3(BJ)": -1.64, "rev-vdW-DF2": -1.69, "RPBE": -0.78, "ωB97M-V on a cluster": -1.61}, "agreement": "The slab's 3 methods with dispersion agree on the sign, and span 0.12 eV, or 7% of r²SCAN+rVV10's value. RPBE, without dispersion, has the same sign as r²SCAN+rVV10.", "zero_point_term_to_add_eV": {"r²SCAN+rVV10": 0.25}}, {"quantity": "reaction energy", "definition": "The energy of the products apart less that of the reactants apart. It's negative where the step releases energy. The surface after was relaxed from this path's end, and may not be in its lowest form.", "eV": {"r²SCAN+rVV10": -0.36, "CCSD(T) on a cluster": -0.21, "HSE06-D3(BJ)": -0.14, "rev-vdW-DF2": -0.28, "RPBE": 0.48, "ωB97M-V on a cluster": -0.32}, "agreement": "The slab's 3 methods with dispersion agree on the sign, and span 0.22 eV, or 61% of r²SCAN+rVV10's value. RPBE, without dispersion, has the opposite sign to r²SCAN+rVV10.", "zero_point_term_to_add_eV": {"r²SCAN+rVV10": 0.03}}, {"quantity": "reaction energy to the lowest product found", "definition": "The same equation's energy, to the lowest product of a separate search over sites and conformers, which a learned potential proposed and DFT relaxed. No path to that product was calculated. This case's series take this value. Its route or site: by a relay. In it Si37 is bonded to H86, Si31, Si50 and Si49; Si46 is bonded to O64, O82, Si45 and Si43; O82 is bonded to H84 and Si46; H86 is bonded to Si37.", "eV": {"r²SCAN+rVV10": -0.53, "HSE06-D3(BJ)": -0.33, "rev-vdW-DF2": -0.45, "RPBE": 0.33}, "agreement": "The slab's 3 methods with dispersion agree on the sign, and span 0.20 eV, or 38% of r²SCAN+rVV10's value. RPBE, without dispersion, has the opposite sign to r²SCAN+rVV10."}, {"quantity": "reaction energy before anything leaves", "definition": "The energy of the path's end less that of the reactants apart.", "eV": {"r²SCAN+rVV10": -1.17, "CCSD(T) on a cluster": -0.94, "HSE06-D3(BJ)": -0.91, "rev-vdW-DF2": -1.05, "RPBE": 0.13, "ωB97M-V on a cluster": -1.06}, "agreement": "The slab's 3 methods with dispersion agree on the sign, and span 0.26 eV, or 22% of r²SCAN+rVV10's value. RPBE, without dispersion, has the opposite sign to r²SCAN+rVV10.", "zero_point_term_to_add_eV": {"r²SCAN+rVV10": 0.15}}, {"quantity": "desorption energy of what leaves", "definition": "The energy of the products apart less that of the path's end. It includes the surface's relaxation afterwards, and no barrier to it was searched for. In r²SCAN+rVV10 its surface after the step lies 0.17 eV above the lowest product found, so a better way to the gas may need up to that much less.", "eV": {"r²SCAN+rVV10": 0.81, "CCSD(T) on a cluster": 0.72, "HSE06-D3(BJ)": 0.76, "rev-vdW-DF2": 0.78, "RPBE": 0.35, "ωB97M-V on a cluster": 0.73}, "agreement": "The slab's 3 methods with dispersion agree on the sign, and span 0.05 eV, or 6% of r²SCAN+rVV10's value. RPBE, without dispersion, has the same sign as r²SCAN+rVV10.", "zero_point_term_to_add_eV": {"r²SCAN+rVV10": -0.11}}], "notes": ["No rate is given, since the barrier or the vibrations that were calculated don't support one."], "states": {"about": "All of these are r²SCAN+rVV10's, unless a key names another method. An atom's number is its place in the cell, and a bonded neighbour is any atom within about 1.3 times the sum of the covalent radii, which at a saddle can be a mere contact. Energies count from the surface before the step, with any arriving gas far away. An imaginary wavenumber is from DFT's curvature along a direction that the optimiser's model gave, so its size is roughly a lower limit. Stiff vibrations are the harmonic ones above 1300 cm⁻¹, of the atoms around the reacting bonds alone. A slab's gap and edges are those of the whole thin slab at its k-points, surface states and underside included, so they aren't the material's own. Those points omit Γ, so they can overstate even the slab's gap, and serve only to compare states. Where a molecule has no bound empty level, its LUMO is a state of its box. The dipole is the whole cell's, and is positive where its positive end is on top. Bader's charges are left out where their basins were doubtful, and on a slab with covalent bonds between like atoms, where their signs can mislead. Hirshfeld's are on another scale, and are usually several times smaller. ", "in_order": [{"state": "the surface before the step", "is": "a minimum", "lengths_Å": {"Si46–Si43": 2.35}, "stiff_vibrations_per_cm": [3772], "bonded_neighbours_Å": {"Si43": "Si47 2.34, Si28 2.35, Si52 2.35, Si46 2.35", "Si46": "O64 1.67, Si45 2.34, Si37 2.35, Si43 2.35"}, "hirshfeld_charges_e": {"Si43": -0.02, "Si46": 0.15}, "gap_eV": {"r²SCAN+rVV10": 1.3, "HSE06-D3(BJ)": 1.74}, "band_edges_from_the_vacuum_eV": {"r²SCAN+rVV10": {"highest_filled": -4.56, "lowest_empty": -3.26}, "HSE06-D3(BJ)": {"highest_filled": -4.91, "lowest_empty": -3.17}}, "dipole_e_Å": 0.24}, {"state": "the first arriving gas", "is": "a molecule of H₂O", "lengths_Å": {"O82–H83": 0.96}, "stiff_vibrations_per_cm": [1629, 3778, 3882], "bonded_neighbours_Å": {"O82": "H83 0.96, H84 0.96", "H83": "O82 0.96"}, "hirshfeld_charges_e": {"O82": -0.31, "H83": 0.15}, "homo_lumo_gap_eV": {"r²SCAN+rVV10": 7.19, "HSE06-D3(BJ)": 7.95}}, {"state": "the second arriving gas", "is": "a molecule of H₂O", "lengths_Å": {"O85–H86": 0.96}, "stiff_vibrations_per_cm": [1629, 3778, 3882], "bonded_neighbours_Å": {"O85": "H86 0.96, H87 0.96", "H86": "O85 0.96"}, "hirshfeld_charges_e": {"O85": -0.31, "H86": 0.15}, "homo_lumo_gap_eV": {"r²SCAN+rVV10": 7.19, "HSE06-D3(BJ)": 7.95}}, {"state": "the adsorbed complex", "is": "a minimum off the path, the lowest that was found with the gas whole, which may lie at another site", "energy_eV": -1.76, "lengths_Å": {"O85–H83": 3.51, "O82–H83": 0.98, "O85–H86": 0.98, "O85–H77": 1.57, "O82–H81": 1.6}, "stiff_vibrations_per_cm": [1658, 1670, 3438, 3494, 3532, 3576, 3754], "bonded_neighbours_Å": {"H77": "O76 1.01", "H81": "O80 1.01", "O82": "H84 0.97, H83 0.98", "H83": "O82 0.98", "O85": "H87 0.98, H86 0.98", "H86": "O85 0.98"}, "hirshfeld_charges_e": {"H77": 0.1, "H81": 0.1, "O82": -0.25, "H83": 0.11, "O85": -0.25, "H86": 0.12}, "gap_eV": {"r²SCAN+rVV10": 1.31, "HSE06-D3(BJ)": 1.74}, "dipole_e_Å": -0.13}, {"state": "the path's start", "is": "a minimum", "energy_eV": -0.63, "lengths_Å": {"Si46–O82": 1.77, "O85–H83": 1.02, "Si43–H86": 3.58, "O82–H83": 3.06, "O85–H86": 1.05, "Si46–Si43": 2.56}}, {"state": "the saddle", "is": "a saddle", "energy_eV": 0.66, "lengths_Å": {"Si46–O82": 1.73, "O85–H83": 1.0, "Si43–H86": 1.88, "O82–H83": 3.62, "O85–H86": 1.35, "Si46–Si43": 2.79}, "angles_deg": {"H83–O82–Si46": 62, "Si43–Si46–O82": 86, "O82–H83–O85": 35, "H86–O85–H83": 111, "O85–H86–Si43": 155, "Si46–Si43–H86": 47}, "imaginary_wavenumber_per_cm": 1226, "stiff_vibrations_per_cm": [1644, 3031, 3073, 3619, 3733], "bonded_neighbours_Å": {"Si43": "H86 1.88, Si52 2.36, Si47 2.36, Si28 2.41, Si46 2.79", "Si46": "O82 1.73, O64 1.74, Si45 2.34, Si37 2.51, Si43 2.79", "O82": "H84 0.97, Si46 1.73", "H83": "O85 1.00", "O85": "H87 1.00, H83 1.00", "H86": "Si43 1.88"}, "hirshfeld_charges_e": {"Si43": -0.01, "Si46": 0.23, "O82": -0.28, "H83": 0.12, "O85": -0.17, "H86": 0.03}, "gap_eV": {"r²SCAN+rVV10": 1.25, "HSE06-D3(BJ)": 1.67}, "dipole_e_Å": 0.24}, {"state": "the path's end", "is": "a minimum", "energy_eV": -1.17, "lengths_Å": {"Si46–O82": 1.65, "O85–H83": 0.98, "Si43–H86": 1.5, "O82–H83": 3.08, "O85–H86": 4.29, "Si46–Si43": 3.31}, "stiff_vibrations_per_cm": [1322, 1661, 2074, 2682, 3480, 3494, 3757], "bonded_neighbours_Å": {"Si43": "H86 1.50, Si28 2.32, Si52 2.33, Si47 2.34", "Si46": "O82 1.65, O64 1.72, Si45 2.37, Si37 2.40", "O82": "H84 1.02, Si46 1.65", "H83": "O85 0.98", "O85": "H87 0.98, H83 0.98", "H86": "Si43 1.50"}, "hirshfeld_charges_e": {"Si43": 0.05, "Si46": 0.29, "O82": -0.28, "H83": 0.12, "O85": -0.25, "H86": -0.09}, "gap_eV": {"r²SCAN+rVV10": 1.29, "HSE06-D3(BJ)": 1.73}, "dipole_e_Å": -0.02}, {"state": "the surface after the step", "is": "a minimum", "lengths_Å": {"Si46–O82": 1.67, "Si43–H86": 1.5, "Si46–Si43": 3.3}, "stiff_vibrations_per_cm": [2061, 3472, 3757], "bonded_neighbours_Å": {"Si43": "H86 1.50, Si28 2.29, Si47 2.33, Si52 2.34", "Si46": "O82 1.67, O64 1.72, Si37 2.39, Si45 2.39", "O82": "H84 0.98, Si46 1.67", "H86": "Si43 1.50"}, "hirshfeld_charges_e": {"Si43": 0.04, "Si46": 0.29, "O82": -0.27, "H86": -0.09}, "gap_eV": {"r²SCAN+rVV10": 1.29, "HSE06-D3(BJ)": 1.72}, "band_edges_from_the_vacuum_eV": {"r²SCAN+rVV10": {"highest_filled": -4.79, "lowest_empty": -3.5}, "HSE06-D3(BJ)": {"highest_filled": -5.15, "lowest_empty": -3.43}}, "dipole_e_Å": 0.08}, {"state": "the leaving gas", "is": "a molecule of H₂O", "lengths_Å": {"O85–H83": 0.96}, "stiff_vibrations_per_cm": [1629, 3778, 3881], "bonded_neighbours_Å": {"H83": "O85 0.96", "O85": "H87 0.96, H83 0.96"}, "hirshfeld_charges_e": {"H83": 0.15, "O85": -0.31}, "homo_lumo_gap_eV": {"r²SCAN+rVV10": 7.2, "HSE06-D3(BJ)": 7.96}}]}, "structures": {"about": "Positions in Å of the reacting groups and the atoms that hold them, with the vacuum along +z. The minima and saddles are r²SCAN+rVV10's. The slab is periodic in its plane, so two bonded atoms may be printed a cell apart.", "the path's start": "Si28 1.94 5.56 11.43; Si37 5.75 5.49 13.88; Si43 2.11 5.48 13.78; Si45 3.82 2.19 13.86; Si46 4.00 4.26 15.00; Si47 1.92 7.75 14.41; Si52 0.11 4.47 14.47; O64 5.19 3.66 16.22; O82 3.05 4.66 16.44; H83 4.58 7.26 16.97; H84 2.07 4.69 16.34; O85 3.71 6.91 17.37; H86 3.51 5.94 17.04; H87 2.94 7.45 16.94", "the saddle": "Si28 1.98 5.56 11.51; Si37 5.67 5.42 13.89; Si43 1.98 5.60 13.92; Si45 3.82 2.14 13.74; Si46 3.96 4.03 15.10; Si47 1.79 7.89 14.43; Si52 0.01 4.45 14.53; O64 5.17 3.73 16.32; O82 2.77 3.63 16.28; H83 4.33 6.88 16.53; H84 1.91 4.07 16.33; O85 3.47 6.38 16.59; H86 3.12 5.88 15.38; H87 2.76 7.08 16.70", "the path's end": "Si28 1.86 5.61 11.32; Si37 5.87 5.47 13.97; Si43 1.91 5.60 13.64; Si45 3.87 2.14 13.91; Si46 4.38 4.06 15.21; Si47 1.95 7.79 14.48; Si52 0.16 4.35 14.54; O64 5.37 3.43 16.47; O82 3.17 4.69 16.14; H83 4.63 7.17 17.23; H84 3.45 5.48 16.72; O85 3.82 6.73 17.55; H86 3.26 4.95 13.69; H87 3.09 7.30 17.24"}, "notes_on_the_results": {"doubts": ["The path's start lies 1.12 eV above the adsorbed complex. No path up to it was converged, so a higher saddle may lie there.", "At the path's start O82–H83 parted already. No saddle was located for that, and one may lie higher.", "One of the potential's lowest adsorbed complexes reacted as DFT relaxed it, by this step or another, so there may be a way with no barrier."]}, "run_times": ["search for the step's paths with the learned potential PET-MAD and D3(BJ) (87 atoms): 5,582 s on 16 vCPUs (AMD EPYC).", "starts for a second search with the learned potential PET-MAD and D3(BJ) (87 atoms): 295 s on 8 vCPUs (AMD EPYC).", "searches for saddles and their ends with a learned potential, and not DFT (87 atoms): 167 s on one shared H100.", "search for the lowest product with the learned potential PET-MAD and D3(BJ), 2 runs (84 to 87 atoms): 420 to 457 s each on 16 vCPUs (AMD EPYC).", "first guesses at the step's saddles with the learned potential PET-MAD and D3(BJ) (84 atoms): 394 s on 16 vCPUs (AMD EPYC).", "relaxations with a learned potential, and not DFT (84 atoms): 50 s on one shared H100.", "checks of the proposed structures with the learned potential PET-MAD and D3(BJ) (84 atoms): 22 s on 8 vCPUs (AMD EPYC).", "search for adsorbed complexes with the learned potential PET-MAD and D3(BJ), 2 runs (87 atoms): 986 to 1,148 s each on 16 vCPUs (AMD EPYC).", "single points of a molecule or a capped cluster in HSE06-D3(BJ), ωB97M-V, r²SCAN+rVV10, in a triple-zeta basis, in PySCF, 4 runs (3 to 27 atoms): 7 to 225 s each on 8 vCPUs (AMD EPYC).", "CCSD(T) of a molecule or a capped cluster in a triple-zeta basis, with MP2 in a quadruple-zeta one, in PySCF, 4 runs (24 to 30 atoms): 460 to 4,767 s each on 16 vCPUs (AMD EPYC, Intel Xeon).", "CCSD(T) of a molecule or a capped cluster in a triple-zeta basis, with MP2 in a quadruple-zeta one, in PySCF, 2 runs (3 atoms): 6 to 8 s each on 8 vCPUs (AMD EPYC).", "single points of a molecule or a capped cluster in HSE06-D3(BJ), ωB97M-V, r²SCAN+rVV10, in a triple-zeta basis, in PySCF, 3 runs (30 atoms): 187 to 271 s each on 16 vCPUs (AMD EPYC).", "CCSD(T) of a molecule or a capped cluster in a triple-zeta basis, with MP2 in a quadruple-zeta one, in PySCF, in which at least one calculation stopped for want of memory (30 atoms): 103 s on 16 vCPUs (AMD EPYC).", "CCSD(T) of a molecule or a capped cluster in a triple-zeta basis, with MP2 in a quadruple-zeta one, in PySCF (30 atoms): 2,369 s on 32 vCPUs (AMD EPYC)."]}